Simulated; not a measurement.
{"formula": "CaMg2Bi2", "space_group": "P-3m1", "property": "point defect", "of": {"defect": "Fe on Mg's site"}, "method": {"name": "r²SCAN+rVV10 supercell at one k-point, searched from several starting structures in PBEsol, corrected for its size, and set against HSE06's band edges", "program": "VASP 6.6.1, with our DFT code for the band edges and the permittivity, and pydefect 0.10.1 for the correction", "known_error": "Twenty-nine levels of Ti to Cu, nearly all in tetrahedral semiconductors, were 0.2 eV from measured ones on average, but both in gaps of over 3.5 eV were 0.8 too high; formation energies were 0.5 eV off for Schottky and Frenkel pairs, nearly all in halides, and a like calculation of neutral oxygen vacancies was 0.8 eV off."}, "notes": ["Charges from +2 to −2 were calculated, in a supercell of 50 atoms whose images lie 11.2 Å apart. There, at one mean-value k-point, away from Γ, VASP relaxed 24 defect structures with PBEsol, and then, with r²SCAN+rVV10, the best at each charge that the defect held. A relaxation stops, often at its first step in the second functional, once it is predicted to gain under 4 meV more in the first or 8 meV in the second, and that gain is counted. One that runs out of steps may have up to 50 meV left. The size correction (after Kumagai and Oba) uses a static permittivity of 16.1 to 18.0 by axis.", "Where Fe has a partly filled d or f shell, its levels are less sure, since r²SCAN misplaces such a shell.", "The remaining notes are on the crystal's structure and ground state.", "The ground state's two gaps alone don't show whether spin–orbit coupling has inverted the bands.", "Without spin–orbit coupling, the gap in r²SCAN+rVV10 of a compound of Pb, Bi or Po can be far wider than the real one, as it is in PbTe and Bi₂Te₃.", "With spin–orbit coupling a gap in r²SCAN+rVV10 is usually too narrow, unless the bands are inverted, so it needn't be nearer the real one than the gap without."], "caution": "Some of these results are doubtful; see the notes after them.", "structure": {"cell": {"a": 4.735, "c": 7.652}, "sites": [["Ca", "1a", 0, 0, 0], ["Mg", "2d", "1/3", "2/3", 0.3715], ["Bi", "2d", "1/3", "2/3", 0.7591]], "relaxed_in": "r²SCAN+rVV10", "starting_structure": "a measured one from the Crystallography Open Database"}, "values": {"host_band_gap_eV": 1.12, "stable_charges": [1, 0, -1], "transition_levels": [{"charges": "+1/0", "above_valence_band_eV": 0.0, "below_conduction_band_eV": 1.12}, {"charges": "0/-1", "above_valence_band_eV": 0.59, "below_conduction_band_eV": 0.53}], "formation_energy_with_fermi_level_at_valence_band_top_eV": {"+1": 1.35, "0": 1.35, "-1": 1.94}, "formation_energy_with_fermi_level_in_mid_gap_eV": 1.35, "growth_for_these_energies": {"favours_the_defect": "most", "chemical_potentials_from_elements_at_0_K_eV": {"Fe": 0.0, "Mg": -0.78}, "in_equilibrium_with": ["elemental Fe", "solid CaBi₂ from the Materials Project"]}, "unpaired_electrons": {"+1": 5, "0": 4, "-1": 3}, "capture_of_a_carrier": {"charge_before": -1, "captures": "hole", "zero_phonon_line_eV": 0.59, "relaxation_energy_eV": 0.19, "mean_phonon_energy_meV": 20, "huang_rhys_factor": 9.6, "classical_barrier_to_nonradiative_capture_eV": 0.21, "emission_peak_if_radiative_eV": 0.4, "emission_width_at_300_K_eV": 0.24}}, "ground_state": {"method": "r²SCAN+rVV10", "program": "our DFT code", "energy_above_hull_meV_per_atom": 0, "magnetic_order": "none"}, "notes_on_the_results": {"notes": ["Aligned by the mean electrostatic potential, HSE06's valence-band top lies 0.13 eV below r²SCAN+rVV10's, and its conduction-band bottom 0.01 eV below r²SCAN+rVV10's, whose gap is 1.00 eV with the supercell's settings. These values leave out spin–orbit coupling, which narrows the ground state's gap by 0.58 eV. Unless it is said below, a deep level stays put while those edges move, so its depth changes by that edge's shift.", "At a charge of 0, with four unpaired electrons and 92% of the atoms' spin on one Fe, it has 4 Bi at 2.82 to 2.86 Å and 3 Mg at 3.17 to 3.29 Å, where Mg had 4 Bi at 2.91 to 2.97 Å and 3 Mg at 3.37 Å. At a charge of −1, with three unpaired electrons and 98% of the atoms' spin on one Fe, it has 4 Bi at 2.87 to 2.91 Å and 3 Mg at 3.10 to 3.15 Å, where Mg had 4 Bi at 2.91 to 2.97 Å and 3 Mg at 3.37 Å. At a charge of +1, with five unpaired electrons and 81% of the atoms' spin on one Fe, it has 4 Bi at 2.79 Å and 3 Mg at 3.32 Å, where Mg had 4 Bi at 2.91 to 2.97 Å and 3 Mg at 3.37 Å.", "At a charge of −1 the defect can capture a hole from the valence-band top, which frees 0.59 eV. The atoms then move, by 2.6 amu^½ Å in mass-weighted distance, and give 0.19 eV to phonons, so the emission peaks at 0.40 eV. Of that relaxation, 0.06 eV is the correction for the cell's size, mostly for the ions' polarisation beyond it. The motion and its forces are only those within the cell. By the forces that set off that motion, the phonons' mean energy is 20 meV, and so the Huang–Rhys factor is 9.6. That makes the band 0.14 eV wide at half its height in the cold, and 0.24 eV at 300 K. The two states' parabolas cross 0.21 eV up, which is the classical barrier to capture without light. Any error in HSE06's gap passes into these energies. Stiff modes rule the phonons' mean energy, so the Huang–Rhys factor is a lower bound. This isn't the light of a transition within Fe's own d or f shells, which wasn't calculated. In our tests in GaN, this method's emission peaks were 0.15 to 0.9 eV too low.", "With the Fermi level at the valence-band top, the formation energy is 3.35 eV at a charge of +2. By these runs that charge is never stable, and in a larger cell the defect may not keep it.", "The level (+1/0) lies inside r²SCAN's own valence band, and would leave the gap if it moved with that edge to HSE06's. The level (+1/0) lies so near the valence-band top that the charge +1 may not be stable. An electron that might trap itself beside it wasn't sought. Only the nearest neighbours are listed, so longer bonds may be left out."]}, "run_times": {"this_property": ["Our DFT code, r²SCAN single point, 2 runs (5 atoms): 6 s (75 k-points) and 9 s (288 k-points) on 4 vCPUs (Intel Xeon).", "Our DFT code, r²SCAN single point with band energies, 3 runs (5 atoms): from 6 s (75 k-points, bands at 25 k-points) to 10 s (75 k-points, bands at 68 k-points) on 4 vCPUs, summing to 22 s.", "Our DFT code, HSE06 single point (5 atoms, 144 k-points): 21 s on 16 vCPUs (AMD EPYC).", "Our DFT code, r²SCAN DFPT Γ-point phonons, permittivity and Born charges with their ground state (5 atoms, 196 k-points, further k-points of its own for the field's response): 39 s on 16 vCPUs (AMD EPYC).", "pydefect, finite-size charge corrections, 26 runs: 2 to 4 s each on 4 vCPUs, summing to 70 s.", "Its runs, timed or not, include those on the perfect crystal, and any on an element, but not those behind its hull of competing phases."]}}